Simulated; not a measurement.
{"formula": "CsK5O", "space_group": "C2/c", "property": "band gap", "method": {"name": "HSE06, without phonons or spin–orbit coupling", "program": "dft", "known_error": "In our tests HSE06 closed several narrow gaps, of up to 0.3 eV, and an optical one of 0.75 eV. A zero can also be false where the real crystal has a lower symmetry."}, "notes": ["The calculation keeps the crystal's symmetry, so it could miss a gap that needs orbitals or charges to order, or atoms to pair."], "structure": {"cell": {"a": 10.878, "b": 21.021, "c": 8.647, "beta": 124.05}, "sites": [["Cs", "4e", 0, 0.0966, 0.25], ["K", "4e", 0, 0.9218, 0.25], ["K", "8f", 0.0504, 0.3007, 0.0305], ["K", "8f", 0.2176, 0.4965, 0.8039], ["O", "4a", 0, 0, 0]], "relaxed_in": "r²SCAN", "starting_structure": "a calculated one from the Alexandria database"}, "values": {"band_gap_eV": 0.0}, "ground_state": {"method": "r²SCAN", "program": "dft", "energy_above_hull_meV_per_atom": 31, "band_gap_eV": 0.0, "magnetic_order": "none"}, "run_times": {"this_property": ["HSE06 single point with band energies (14 atoms, 12 k-points, bands at 10 k-points): 38 s on 32 vCPUs (Intel Xeon)."]}}